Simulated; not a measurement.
{"film": "amorphous GeO₂", "guest": "Os", "method": "Plane-wave PAW DFT in our DFT code, at Γ, in fixed periodic cells with one added atom of the guest. Many starts were proposed by a learned potential, and r²SCAN found every structure here, with a cutoff of 330 eV, coarse grids and a held total spin. Energies are single points at those structures, with a free spin and the program's search for lower electronic states, in r²SCAN, r²SCAN+rVV10 and PBEsol at 570 eV, and in HSE06 and DD-PBE0 at 510 eV. (The cutoffs are smooth, and the program's warnings quote their upper ends, 10% higher.) Another method may prefer another site, spin or path than r²SCAN's. DD-PBE0 is PBE0 with 1/ε∞ of exact exchange, here 0.4. A full shell with a wide gap was tested for a magnetic state only in r²SCAN. There is no spin–orbit coupling, and no thermal or zero-point term. A cell's highest filled and lowest empty Kohn–Sham levels are given where they lie at the guest, shifted for its images, which can put them outside the gap.", "cells": "The film is modelled by 6 periodic cells, with no surface, which were chosen from 11 for a low energy and a wide gap. First the learned potential PET-MAD-S 1.6 quenched them from the melt at a median rate of about 60 K/ps, with springs to keep hot anions from pairing. r²SCAN, in an earlier build of our DFT code, then aged each by keeping whichever of over 100 local disturbances lowered it, and r²SCAN+rVV10 relaxed it to zero stress. This record uses 2 of them.", "check_against_measurements": "We found no measured energy of solution or charge level to check these against. Ten ions' bonds in silica, two silicate glasses and As₂Se₃ were a mean of 3.7% from those in X-ray absorption, and mostly too long, which missed our mark of 3%. The measured ions have compensating charges nearby, which these lack, and six are in a glass of another composition.", "known_errors": "Cells scatter by a median 0.14 eV, and in 10 trials another seed's first search moved the stablest energy by a mean of 0.15 eV (each about 6% of a typical one), and at worst by 0.65 eV. In cells four times as large, 9 energies at charge +1 moved by a mean of 0.02 eV (about 1%), 16 at +2 by 0.10 eV (2%), and 10 at higher charges by 0.25 eV (5%), and at worst by 0.53 eV. About a tenth of charged sites have a potential that is centred away from the guest, and can be further off. VASP's r²SCAN, at the same structures, differed from 21 energies of solution by a mean of 0.04 eV (1.5%). A search twice as hard found a site over 0.1 eV lower for 16 of 81 charges, and ended that much higher for 3. Real films have rarer and deeper sites, and other defects, than a few small cells do, and their density may differ.", "film_alone": {"atoms_in_a_cell": {"Ge": 36, "O": 72}, "density_g_per_cm3": 3.45, "r²SCAN_permittivity_at_Γ_as_a_median_of_three_cells": {"static": 5.12, "optical": 2.5}, "gap_at_Γ_eV": {"r²SCAN": 4.08, "r²SCAN+rVV10": 4.04, "PBEsol": 3.39, "HSE06": 5.33, "DD-PBE0": 7.73}}, "definitions": "An energy of solution is that of moving one atom from its own crystal (hcp Os, relaxed in each semilocal method on a dense mesh), or from the vacuum, to the lowest site found in a cell. Any electrons go to or from the middle of that method's gap. A real contact sets another Fermi level, and each eV higher adds the charge × 1 eV, so a negative energy needn't mean that the metal dissolves. A charge is the whole cell's, and needn't be the guest's oxidation state. Its images are corrected by Kumagai and Oba's scheme. Charges from −1 to +3 were tried. A learned potential relaxed over 100 starts in a cell, in its voids and its bonds, and at each charge r²SCAN relaxed the lowest few and some others. In cell 1 r²SCAN also started from low sites found there for Ru. The guest replaces no atom, so a slow reaction with the film could end lower. A charge has values only if r²SCAN leaves no loose electron, hole or spin in the film in at least half of the cells, though the film's own bonds may take up or give a pair of electrons. A level under 0 or over the gap lies in a band. Two of the film's atoms count as bonded up to 0.33 Å over their covalent radii's sum, unless both are Si, Ge, B or P and they share two or more N, O or C neighbours. A bond is listed as broken or made only if their distance also changes by over 0.5 Å, and a metal's contacts with metals, Si or Ge aren't listed.", "stablest_charge_at_mid-gap": {"r²SCAN": "+1", "r²SCAN+rVV10": "+1", "PBEsol": "+1", "HSE06": "+2", "DD-PBE0": "+2"}, "its_mean_energy_of_solution_eV": {"from_its_crystal": {"r²SCAN": 3.22, "r²SCAN+rVV10": 3.27, "PBEsol": 3.13}, "from_the_free_atom": {"r²SCAN": -4.86, "r²SCAN+rVV10": -5.29, "PBEsol": -6.33, "HSE06": -4.32, "DD-PBE0": -4.23}}, "references'_moments_μB": {"the_free_atom": 4.0}, "mean_charge_levels_over_the_valence_edge_eV": {"r²SCAN": {"+3/+2": 0.52, "+2/+1": 1.68, "+1/0": 2.13, "0/−1": 3.22}, "r²SCAN+rVV10": {"+3/+2": 0.53, "+2/+1": 1.71, "+1/0": 2.13, "0/−1": 3.2}, "PBEsol": {"+3/+2": 0.44, "+2/+1": 1.17, "+1/0": 2.08, "0/−1": 2.83}, "HSE06": {"+3/+2": 1.38, "+2/+1": 2.72, "+1/0": 3.01, "0/−1": 4.11}, "DD-PBE0": {"+3/+2": 2.7, "+2/0": 4.39, "0/−1": 5.41}}, "methods_agree_on": {"the_stablest_charge": false, "the_sign_from_its_crystal": true, "the_sign_from_the_free_atom": true}, "by_charge": {"−1": {"mean_from_its_crystal_eV": {"r²SCAN": 4.48, "r²SCAN+rVV10": 4.57, "PBEsol": 4.64}, "mean_from_the_free_atom_eV": {"r²SCAN": -3.6, "r²SCAN+rVV10": -4.0, "PBEsol": -4.82, "HSE06": -2.48, "DD-PBE0": -1.63}, "r²SCAN_lowest_sites": {"cell 1": {"from_its_crystal_eV": 4.35, "charge_correction_in_that_eV": 0.28, "film's_bonds_changed": {"broken": {"Ge–O": 2}}, "neighbours_Å": "O 1.97, O 1.98, Ge 2.35, Ge 2.42, O 2.43", "guest's_Bader_charge_e": 0.68, "cell's_moment_μB": 1.0, "guest's_Hirshfeld_moment_μB": 0.74, "highest_filled_level": {"over_the_film's_valence_edge_eV": 3.61, "share_on_the_guest": 0.63}, "lowest_empty_level": {"over_the_film's_valence_edge_eV": 4.82, "share_on_the_guest": 0.62}, "atoms_within_3.6_Å_of_the_guest_xyz": "O 0.57 1.42 1.24; O -1.52 -0.71 -1.05; Ge 1.07 1.00 -1.84; Ge 1.02 -2.11 -0.60; O -1.71 -0.81 1.52; Ge -2.85 -0.88 0.08; O 0.02 1.99 -2.92; O 2.37 2.21 -1.43; O 2.68 -2.00 -1.28; O 1.24 -3.29 0.75; Ge 1.10 3.05 1.55"}, "cell 2": {"from_its_crystal_eV": 4.62, "charge_correction_in_that_eV": 0.26, "film's_bonds_changed": {"broken": {"Ge–O": 3}, "made": {"Ge–O": 1}}, "neighbours_Å": "O 1.93, O 1.97, O 2.03, Ge 2.24, Ge 2.38", "guest's_Bader_charge_e": 0.83, "cell's_moment_μB": 1.0, "guest's_Hirshfeld_moment_μB": 0.67, "highest_filled_level": {"over_the_film's_valence_edge_eV": 3.19, "share_on_the_guest": 0.47}, "lowest_empty_level": {"over_the_film's_valence_edge_eV": 4.58, "share_on_the_guest": 0.37}, "atoms_within_3.6_Å_of_the_guest_xyz": "O -1.18 0.37 -1.48; O 1.37 0.50 1.33; O 1.04 1.33 -1.14; Ge -0.02 -2.23 0.25; Ge -1.40 -0.20 1.92; Ge -0.44 1.75 -2.40; Ge 1.34 -0.09 2.96; Ge 2.67 1.00 -1.73; O -0.31 -0.45 3.34; O -2.19 1.39 2.22; O 0.85 -3.29 -0.86"}}}, "0": {"mean_from_its_crystal_eV": {"r²SCAN": 3.31, "r²SCAN+rVV10": 3.39, "PBEsol": 3.51}, "mean_from_the_free_atom_eV": {"r²SCAN": -4.78, "r²SCAN+rVV10": -5.18, "PBEsol": -5.95, "HSE06": -3.92, "DD-PBE0": -3.18}, "r²SCAN_lowest_sites": {"cell 1": {"from_its_crystal_eV": 3.03, "film's_bonds_changed": {"broken": {"Ge–O": 2}}, "neighbours_Å": "O 1.90, O 1.91, Ge 2.43, Ge 2.47, O 2.49", "guest's_Bader_charge_e": 0.88, "cell's_moment_μB": 2.0, "guest's_Hirshfeld_moment_μB": 1.42, "highest_filled_level": {"over_the_film's_valence_edge_eV": 1.81, "share_on_the_guest": 0.51}, "lowest_empty_level": {"over_the_film's_valence_edge_eV": 3.26, "share_on_the_guest": 0.61}, "atoms_within_3.6_Å_of_the_guest_xyz": "O 0.85 1.27 1.13; O -1.49 -0.74 -0.93; Ge 1.07 1.04 -1.93; Ge 1.07 -2.16 -0.52; O -1.71 -0.86 1.59; Ge -2.86 -0.94 0.19; O 2.36 2.17 -1.44; O 2.70 -1.94 -1.19; O -0.03 1.98 -2.95; Ge 1.21 2.94 1.61"}, "cell 2": {"from_its_crystal_eV": 3.59, "film's_bonds_changed": {"broken": {"Ge–O": 3}}, "neighbours_Å": "O 1.67, O 1.90, O 2.07, Ge 2.45, Ge 2.61", "guest's_Bader_charge_e": 1.28, "cell's_moment_μB": 0, "highest_filled_level": {"over_the_film's_valence_edge_eV": 1.36, "share_on_the_guest": 0.37}, "lowest_empty_level": {"over_the_film's_valence_edge_eV": 3.36, "share_on_the_guest": 0.52}, "atoms_within_3.6_Å_of_the_guest_xyz": "O -0.03 -0.65 1.53; O 0.60 1.22 -1.33; O -1.79 0.70 -0.77; Ge 2.21 -0.95 -0.48; Ge -1.85 -1.30 -1.31; O -1.15 2.82 0.80; Ge -1.99 2.45 -0.70; O -1.03 -1.15 -2.93; Ge 2.26 1.72 -1.75; O 1.94 -2.12 -1.78; O 3.22 0.37 -1.20"}}}, "+1": {"mean_from_its_crystal_eV": {"r²SCAN": 3.22, "r²SCAN+rVV10": 3.27, "PBEsol": 3.13}, "mean_from_the_free_atom_eV": {"r²SCAN": -4.86, "r²SCAN+rVV10": -5.29, "PBEsol": -6.33, "HSE06": -4.26, "DD-PBE0": -3.66}, "r²SCAN_lowest_sites": {"cell 1": {"from_its_crystal_eV": 3.23, "charge_correction_in_that_eV": 0.35, "film's_bonds_changed": {"broken": {"Ge–O": 3}, "made": {"Ge–O": 1}}, "neighbours_Å": "O 1.69, O 1.91, O 2.29, Ge 2.44, Ge 2.52", "guest's_Bader_charge_e": 1.19, "cell's_moment_μB": 1.0, "guest's_Hirshfeld_moment_μB": 0.53, "highest_filled_level": {"over_the_film's_valence_edge_eV": 0.95, "share_on_the_guest": 0.48}, "lowest_empty_level": {"over_the_film's_valence_edge_eV": 2.46, "share_on_the_guest": 0.45}, "atoms_within_3.6_Å_of_the_guest_xyz": "O -0.02 -0.57 1.59; O 0.61 1.79 -0.22; O 1.10 -0.08 -2.01; Ge -2.43 0.14 -0.20; Ge -0.87 -2.12 -1.05; O -2.73 -1.69 -0.52; Ge -0.20 3.32 -0.58; Ge -0.03 -0.46 -3.39; O -0.95 -1.81 -2.79; Ge 2.90 0.25 -1.94; O 3.48 0.15 -0.29"}, "cell 2": {"from_its_crystal_eV": 3.22, "charge_correction_in_that_eV": 0.34, "film's_bonds_changed": {"broken": {"Ge–O": 3}, "made": {"Ge–O": 2}}, "neighbours_Å": "O 1.69, O 1.91, O 2.30, Ge 2.40, Ge 2.57", "guest's_Bader_charge_e": 1.26, "cell's_moment_μB": 1.0, "guest's_Hirshfeld_moment_μB": 0.56, "highest_filled_level": {"over_the_film's_valence_edge_eV": 0.99, "share_on_the_guest": 0.5}, "lowest_empty_level": {"over_the_film's_valence_edge_eV": 2.44, "share_on_the_guest": 0.47}, "atoms_within_3.6_Å_of_the_guest_xyz": "O 1.19 1.03 0.62; O 0.23 -0.71 -1.76; O -2.09 -0.22 -0.94; Ge 0.97 -1.84 1.18; Ge -1.58 0.39 1.99; O -0.67 1.93 -1.88; Ge -2.26 1.21 -2.05; O -1.62 -2.26 2.04; Ge 1.23 -1.62 -2.86; O 2.70 -1.77 1.42; Ge -3.47 -0.88 0.04"}}}, "+2": {"mean_from_its_crystal_eV": {"r²SCAN": 3.59, "r²SCAN+rVV10": 3.58, "PBEsol": 3.65}, "mean_from_the_free_atom_eV": {"r²SCAN": -4.5, "r²SCAN+rVV10": -4.98, "PBEsol": -5.81, "HSE06": -4.32, "DD-PBE0": -4.23}, "r²SCAN_lowest_sites": {"cell 1": {"from_its_crystal_eV": 3.84, "charge_correction_in_that_eV": 1.18, "film's_bonds_changed": {"broken": {"Ge–O": 1}}, "neighbours_Å": "O 1.87, O 2.03, O 2.07, O 2.09, Ge 2.40, O 2.46", "guest's_Bader_charge_e": 1.37, "cell's_moment_μB": 2.0, "guest's_Hirshfeld_moment_μB": 1.47, "highest_filled_level": {"over_the_film's_valence_edge_eV": -0.09, "share_on_the_guest": 0.69}, "lowest_empty_level": {"over_the_film's_valence_edge_eV": 1.47, "share_on_the_guest": 0.63}, "atoms_within_3.6_Å_of_the_guest_xyz": "O 0.32 -1.59 -0.93; O 0.91 -0.42 1.77; O -0.85 1.57 1.04; O -0.65 0.71 -1.86; Ge 2.29 0.01 -0.72; O -2.03 -1.29 0.51; Ge 2.33 0.76 2.09; Ge -2.43 0.42 -2.11; Ge 0.36 -1.94 2.62; Ge 0.62 0.47 -3.18; Ge 0.24 -3.26 -0.31; O 2.19 0.51 -2.40; O 3.14 0.94 0.55; Ge -2.30 2.42 0.25; O -3.06 1.18 -0.67; O 2.98 -1.60 -0.65; O 0.50 -3.20 1.43; Ge -0.27 2.42 2.61"}, "cell 2": {"from_its_crystal_eV": 3.33, "charge_correction_in_that_eV": 1.18, "film's_bonds_changed": {"broken": {"Ge–O": 2}, "made": {"Ge–O": 1}}, "neighbours_Å": "O 1.86, O 1.93, O 2.03, O 2.03, O 2.06, O 2.24", "guest's_Bader_charge_e": 2.0, "cell's_moment_μB": 2.0, "guest's_Hirshfeld_moment_μB": 1.37, "highest_filled_level": {"over_the_film's_valence_edge_eV": 0.46, "share_on_the_guest": 0.5}, "lowest_empty_level": {"over_the_film's_valence_edge_eV": 1.83, "share_on_the_guest": 0.61}, "atoms_within_3.6_Å_of_the_guest_xyz": "O 1.78 0.54 0.13; O 0.39 -1.89 -0.05; O -0.60 -0.11 1.93; O -2.00 -0.31 -0.12; O 0.28 -0.39 -2.01; O -0.84 2.07 0.19; Ge 0.02 -2.31 -1.72; Ge -2.51 -0.61 1.75; Ge 0.57 -0.97 3.04; Ge 2.99 -0.09 1.27; Ge 0.87 0.96 -3.04; Ge -2.68 -1.03 -1.65; Ge -1.19 2.88 -1.42; O 0.14 2.43 -2.42; O 2.13 -0.21 2.81; Ge -1.67 2.61 1.71; O -1.70 -2.45 -1.95"}}}, "+3": {"mean_from_its_crystal_eV": {"r²SCAN": 5.11, "r²SCAN+rVV10": 5.07, "PBEsol": 4.91}, "mean_from_the_free_atom_eV": {"r²SCAN": -2.98, "r²SCAN+rVV10": -3.49, "PBEsol": -4.55, "HSE06": -3.03, "DD-PBE0": -3.06}, "r²SCAN_lowest_sites": {"cell 1": {"from_its_crystal_eV": 5.12, "charge_correction_in_that_eV": 2.57, "film's_bonds_changed": "none", "neighbours_Å": "O 2.01, O 2.03, O 2.05, O 2.10, O 2.11, O 2.13", "guest's_Bader_charge_e": 1.67, "cell's_moment_μB": 1.0, "guest's_Hirshfeld_moment_μB": 0.79, "highest_filled_level": {"over_the_film's_valence_edge_eV": -0.18, "share_on_the_guest": 0.67}, "lowest_empty_level": {"over_the_film's_valence_edge_eV": 0.88, "share_on_the_guest": 0.7}, "atoms_within_3.6_Å_of_the_guest_xyz": "O 0.75 -0.49 1.80; O -0.80 1.59 0.98; O 0.92 -1.56 -0.96; O 2.00 0.66 -0.02; O -1.67 -1.24 0.32; O -0.44 0.67 -1.98; Ge 2.45 -0.63 -1.23; Ge 2.21 0.56 1.83; Ge -2.22 0.48 -2.29; O -2.90 1.20 -0.85; Ge -2.14 2.44 0.08; Ge 0.49 -2.12 2.57; Ge 0.61 -3.28 -0.45; Ge -2.24 -2.36 -1.06; Ge -2.41 -1.40 2.02; Ge -0.13 2.41 2.50; Ge 0.65 0.37 -3.42; O 1.61 2.06 2.44; O 2.27 0.08 -2.77"}, "cell 2": {"from_its_crystal_eV": 5.1, "charge_correction_in_that_eV": 2.63, "film's_bonds_changed": {"broken": {"Ge–O": 2}, "made": {"Ge–O": 1}}, "neighbours_Å": "O 1.79, O 1.84, O 1.96, O 2.01, O 2.07, O 2.25", "guest's_Bader_charge_e": 2.26, "cell's_moment_μB": 1.0, "guest's_Hirshfeld_moment_μB": 0.63, "highest_filled_level": {"over_the_film's_valence_edge_eV": -1.18, "share_on_the_guest": 0.43}, "lowest_empty_level": {"over_the_film's_valence_edge_eV": -0.1, "share_on_the_guest": 0.5}, "atoms_within_3.6_Å_of_the_guest_xyz": "O 1.68 0.61 0.15; O 0.26 -1.82 -0.09; O -1.95 -0.19 -0.16; O -0.59 -0.09 1.92; O 0.32 -0.33 -2.02; O -0.82 2.09 0.20; Ge -0.01 -2.22 -1.85; Ge -2.54 -0.50 1.78; Ge 0.60 -0.89 3.07; Ge 3.01 0.06 1.33; Ge -2.69 -0.92 -1.69; Ge 0.90 1.05 -3.06; O 0.16 2.48 -2.39; Ge -1.18 2.95 -1.41; O -1.73 -2.35 -1.99; O 2.12 -0.05 2.83; Ge -1.63 2.67 1.72"}}}}, "doubts": ["The cells are too small for a higher charge, which may be stabler.", "Some of these results are doubtful; see the notes after them."], "notes_on_the_results": {"doubts": ["At charge 0, the cells' sites rank quite differently in DD-PBE0 than in r²SCAN, so the mean there is probably too high, and its levels unsure.", "At charge +3, the cells' sites rank quite differently in DD-PBE0 than in r²SCAN, so the mean there is probably too high, and its levels unsure."]}, "run_times": ["the guest's starting places, by geometry alone, 2 runs: 9 to 10 s each on 4 vCPUs (AMD EPYC 9755).", "relaxations with a learned potential, and not DFT, 20 runs (109 atoms): 3 to 24 s each on one shared H100.", "relaxations at each charge, in r²SCAN at the searches' cutoff, in our DFT code, 2 runs (109 atoms): 304 to 358 s each on one H100.", "relaxations at each charge, in r²SCAN at the searches' cutoff, in our DFT code, 5 runs (109 atoms): 491 to 751 s each on 4 vCPUs (AMD EPYC 9755).", "relaxations of the film with the guest taken out, in r²SCAN at the searches' cutoff, in our DFT code, 4 runs (108 atoms): 249 to 615 s each on 4 vCPUs (AMD EPYC 9755).", "single points in r²SCAN, with the search for lower states, in our DFT code, 4 runs (108 atoms): 113 to 239 s each on 8 vCPUs (AMD EPYC 9755).", "single points in r²SCAN, then r²SCAN+rVV10, then PBEsol, with the search for lower states, in our DFT code, 12 runs (108 to 109 atoms): 54 to 785 s each on 8 vCPUs (AMD EPYC, AMD EPYC 9755).", "single points in HSE06, then DD-PBE0, with the search for lower states, in our DFT code, 2 runs (108 atoms): 15 s each on one H200.", "single points in HSE06, then DD-PBE0, with the search for lower states, in our DFT code, 10 runs (109 atoms): 35 to 60 s each on one H100.", "the free atom in r²SCAN, in our DFT code (1 atoms): 30 s on 8 vCPUs (AMD EPYC).", "the free atom in r²SCAN+rVV10, in our DFT code (1 atoms): 38 s on 8 vCPUs (AMD EPYC).", "the free atom in PBEsol, in our DFT code (1 atoms): 22 s on 8 vCPUs (AMD EPYC).", "the free atom in HSE06, in our DFT code (1 atoms): 49 s on 8 vCPUs (AMD EPYC).", "the free atom in DD-PBE0, in our DFT code (1 atoms): 81 s on 8 vCPUs (AMD EPYC 9755).", "the guest's own crystal, relaxed in r²SCAN, in our DFT code (2 atoms): 19 s on 8 vCPUs (AMD EPYC).", "the guest's own crystal, relaxed in r²SCAN+rVV10, in our DFT code (2 atoms): 22 s on 8 vCPUs (AMD EPYC).", "the guest's own crystal, relaxed in PBEsol, in our DFT code (2 atoms): 13 s on 8 vCPUs (AMD EPYC)."]}